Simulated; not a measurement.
{"formula": "Rh6IrCu", "space_group": "P4/mmm", "property": "electric field gradients and quadrupole couplings", "method": {"name": "r²SCAN", "program": "dft", "known_error": "These runs use's own PAW data, which differ from the ground state's."}, "notes": ["The gradients are for atoms at rest. Vzz is the tensor's principal value of largest size. A coupling is the size of eQVzz/h, for the isotope's tabulated quadrupole moment Q (Stone, IAEA, INDC(NDS)-0833, 2021). A site's number counts its element's sites in the structure's order.", "Spin–orbit coupling is left out, which can move the gradients at and beside Ir. In our tests it moved some heavy elements' by next to nothing, and Bi's in Bi₂Se₃ by over half."], "caution": "Some of these results are doubtful; see the notes after them.", "values": {"sites": {"Rh1": {"Vzz_1e21_V_per_m2": -0.65, "asymmetry": 0.0}, "Rh2": {"Vzz_1e21_V_per_m2": 0.56, "asymmetry": 0.0}, "Rh3": {"Vzz_1e21_V_per_m2": -0.96, "asymmetry": 0.88}, "Ir": {"Vzz_1e21_V_per_m2": -1.26, "asymmetry": 0.0, "Vzz_axis": "along c", "isotope": "191Ir", "quadrupole_coupling_size_MHz": 24.9, "highest_NQR_line_MHz": 12.4}, "Cu": {"Vzz_1e21_V_per_m2": 1.62, "asymmetry": 0.0, "isotope": "63Cu", "quadrupole_coupling_size_MHz": 8.63, "highest_NQR_line_MHz": 4.31}}}, "structure": {"cell": {"a": 3.792, "c": 7.548}, "sites": [["Rh", "1a", 0, 0, 0], ["Rh", "1b", 0, 0, 0.5], ["Rh", "4i", 0, 0.5, 0.2498], ["Ir", "1c", 0.5, 0.5, 0], ["Cu", "1d", 0.5, 0.5, 0.5]], "relaxed_in": "r²SCAN", "starting_structure": "a calculated one from the Alexandria database"}, "ground_state": {"method": "r²SCAN", "program": "dft", "energy_above_hull_meV_per_atom": 31, "magnetic_order": "none"}, "notes_on_the_results": {"notes": ["By Löwdin's projections in the DFT code, Ir's d orbitals hold 7.78 electrons, and dxy + dx²−y² − (dxz + dyz)/2 − dz² is +0.02, with z along the axis of Vzz. These counts move charge from anions to cations, so they compare only between sites with like neighbours, and to about 0.03 electron. A positive imbalance makes Vzz more positive, but uneven p orbitals, which aren't counted, often outweigh it.", "The gradient at Ir is less sure than the known error says.", "At Rh1, Rh2, Rh3 and Cu, a coarser mesh of k-points may change the gradient by up to a quarter, or by 0.04 × 10²¹ V/m² where it is small.", "Where the asymmetry is near 1, Vzz's sign and axis say little."]}, "run_times": {"this_property": ["r²SCAN single point with electric field gradients (8 atoms, 3,584 k-points): 1.8 min on 4 vCPUs (Intel Xeon).", "r²SCAN single point with electric field gradients on a coarser k-mesh as a check (8 atoms, 1,690 k-points): 45 s on 4 vCPUs (Intel Xeon).", "r²SCAN single point (8 atoms, 810 k-points): 31 s on 4 vCPUs (Intel Xeon).", "Together these used 12 vCPU-minutes."]}}